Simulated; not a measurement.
{"formula": "CeRhAs", "space_group": "Pnma", "property": "phonon spectrum", "method": {"name": "harmonic phonons by finite displacements in r²SCAN", "program": "The DFT code for the forces and phonopy 4.13 for the interpolation, with our own scripts for the force constants and sums", "known_error": "In our tests of r²SCAN on magnetic insulators, mostly with a U, the highest optical frequency at Γ, without any longitudinal shift, was typically 1% from the measured one and at worst 35% (17 crystals), and the entropy, which lacks the spins' part, up to 22% too low (4)."}, "notes": ["The force constants are from frozen waves at 8 distinct wavevectors, on a superlattice that is at least 8 Å across.", "Its magnetic state has less symmetry than its space group, as has any distortion that comes with it, which can split modes, and where it makes two kinds of one named point, the softer is listed.", "On a superlattice under 10 Å across the displacements may be off by 5% or more, since it has few of the long waves on which they rest.", "The sums over the modes are given whether or not the crystal survives to each temperature, and leave out anharmonicity, thermal expansion and the spins' part.", "An instability between the calculated wavevectors could be missed, as could a weak one to a uniform strain.", "The Debye temperature is that of a Debye spectrum with the same mean frequency, and can lie far from the usual one, which rests on the sound waves.", "The dispersion's lines are in the reciprocal axes of the conventional cell, and run from Γ up to the wave that doubles the primitive cell. A point with * is interpolated, which is least sure for the lowest branches, and can make a real mode imaginary. On a superlattice under 10 Å across, a low mode with * can be off by half or more, as one was in our test of HfVGe. The moments make some equivalent directions unlike. Each line is only one of those, and its indices don't say which. Without the LO–TO splitting, its longitudinal modes may be too low at ζ = 0, and any interpolated point is less sure.", "Wavevectors q are in the reciprocal axes of the conventional cell.", "The remaining notes are on the crystal's structure and ground state.", "r²SCAN leaves the 4f electron of trivalent Ce at the Fermi level, which can make an insulator a metal. A partly filled 4f shell has several states in r²SCAN, and a calculation can end in one that is up to 0.1 eV per atom above the lowest.", "In our tests on intermetallic compounds and pnictides of trivalent Ce, HSE06 closed so narrow a gap in about half, and widened it in most others. So the gap in r²SCAN can be too wide as well as too narrow, and the crystal may be a metal.", "r²SCAN can choose the wrong magnetic order, or give one to a crystal that really has none."], "caution": "Some of these results are doubtful; see the notes after them.", "values": {"has_imaginary_modes": false, "highest_frequency_cm-1": 256, "optical_frequencies_at_gamma_cm-1": [34, 35, 47, 56, 61, 74, 78, 79, 81, 86, 92, 98, 102, 105, 105, 116, 118, 119, 122, 137, 145, 145, 157, 159, 164, 214, 223, 223, 225, 240, 244, 253, 256], "frequencies_at_zone_boundary_cm-1": {"q = (1/2, 0, 0)": [29, 29, 44, 44, 44, 44, 62, 62, 71, 71, 84, 84, 95, 95, 105, 105, 106, 106, 110, 110, 113, 113, 138, 138, 153, 153, 164, 164, 218, 218, 224, 224, 242, 242, 255, 255], "q = (1/2, 0, 1/2)": [33, 33, 46, 46, 58, 58, 60, 60, 75, 75, 79, 79, 104, 104, 107, 107, 112, 112, 112, 112, 115, 115, 127, 127, 144, 144, 155, 155, 222, 222, 223, 223, 248, 248, 249, 249], "q = (0, 0, 1/2)": [38, 38, 40, 40, 45, 45, 56, 56, 75, 75, 81, 81, 93, 93, 106, 106, 110, 110, 116, 116, 125, 125, 130, 130, 138, 138, 157, 157, 218, 218, 227, 227, 247, 247, 250, 250], "q = (1/2, 1/2, 0)": [49, 49, 49, 49, 73, 73, 74, 74, 90, 90, 91, 91, 102, 102, 102, 102, 114, 114, 114, 114, 126, 126, 126, 126, 152, 152, 152, 152, 223, 223, 223, 223, 248, 248, 249, 249], "q = (0, 1/2, 1/2)": [54, 55, 55, 58, 62, 64, 71, 71, 76, 77, 90, 90, 92, 93, 102, 102, 108, 109, 109, 110, 128, 129, 129, 129, 153, 153, 164, 165, 223, 223, 229, 230, 244, 244, 248, 249], "q = (1/2, 1/2, 1/2)": [56, 56, 58, 58, 68, 68, 68, 68, 88, 88, 89, 89, 97, 97, 97, 97, 111, 111, 112, 112, 124, 124, 125, 125, 159, 159, 160, 160, 225, 225, 226, 226, 246, 246, 247, 247], "q = (0, 1/2, 0)": [57, 57, 63, 63, 66, 66, 70, 70, 72, 72, 82, 82, 102, 102, 107, 107, 113, 113, 120, 120, 123, 123, 134, 134, 150, 150, 152, 152, 221, 221, 224, 224, 248, 248, 250, 250]}, "dispersion_cm-1": {"(ζ, 0, 0)": {"ζ = 0": [0, 0, 0, 34, 35, 47, 56, 61, 74, 78, 79, 81, 86, 92, 98, 102, 105, 105, 116, 118, 119, 122, 137, 145, 145, 157, 159, 165, 214, 223, 223, 225, 240, 244, 253, 255], "ζ = 1/4*": [19, 23, 28, 35, 42, 60, 60, 63, 64, 67, 78, 83, 96, 96, 99, 101, 105, 107, 113, 113, 117, 121, 140, 140, 145, 158, 161, 164, 215, 221, 224, 225, 241, 244, 254, 255], "ζ = 1/2": [29, 29, 44, 44, 44, 44, 62, 62, 71, 71, 84, 84, 95, 95, 105, 105, 106, 106, 110, 110, 113, 113, 138, 138, 153, 153, 164, 164, 218, 218, 224, 224, 242, 242, 255, 255]}, "(0, ζ, 0)": {"ζ = 0": [0, 0, 0, 34, 35, 47, 56, 61, 74, 78, 79, 81, 86, 92, 98, 102, 105, 105, 116, 118, 119, 122, 137, 145, 145, 157, 159, 165, 214, 223, 223, 225, 240, 244, 253, 255], "ζ = 1/4*": [36, 37, 48, 53, 54, 59, 64, 67, 72, 77, 79, 84, 88, 93, 96, 102, 109, 115, 117, 126, 126, 127, 132, 137, 144, 146, 162, 162, 214, 217, 227, 228, 238, 245, 255, 255], "ζ = 1/2": [57, 57, 63, 63, 66, 66, 70, 70, 72, 72, 82, 82, 102, 102, 107, 107, 113, 113, 120, 120, 123, 123, 134, 134, 150, 150, 152, 152, 221, 221, 224, 224, 248, 248, 250, 250]}, "(0, 0, ζ)": {"ζ = 0": [0, 0, 0, 34, 35, 47, 56, 61, 74, 78, 79, 81, 86, 92, 98, 102, 105, 105, 116, 118, 119, 122, 137, 145, 145, 157, 159, 165, 214, 223, 223, 225, 240, 244, 253, 255], "ζ = 1/4*": [20, 21, 38, 42, 45, 51, 55, 55, 73, 76, 79, 83, 85, 90, 94, 99, 109, 116, 117, 118, 120, 125, 135, 141, 142, 149, 156, 160, 216, 221, 225, 226, 242, 246, 252, 254], "ζ = 1/2": [38, 38, 40, 40, 45, 45, 56, 56, 75, 75, 81, 81, 93, 93, 106, 106, 110, 110, 116, 116, 125, 125, 130, 130, 138, 138, 157, 157, 218, 218, 227, 227, 247, 247, 250, 250]}}, "density_of_states": {"bin_width_cm-1": 20, "percent_of_modes": [0, 3, 11, 14, 12, 14, 12, 9, 2, 0, 3, 8, 11]}, "mean_frequency_cm-1": 128, "mean_frequency_by_element_cm-1": {"Ce": 104, "Rh": 115, "As": 164}, "debye_temperature_of_the_mean_frequency_K": 245, "widest_gap_cm-1": 48, "branch_groups": [{"branches": 28, "range_cm-1": [0, 165], "kinetic_energy_percent": {"Ce": 42, "Rh": 36, "As": 22}}, {"branches": 4, "range_cm-1": [213, 231], "kinetic_energy_percent": {"As": 77, "Rh": 19}}, {"branches": 4, "range_cm-1": [238, 256], "kinetic_energy_percent": {"As": 70, "Rh": 27}}], "zero_point_energy_meV_per_atom": 23.8, "vibrational_free_energy_meV_per_atom": {"50 K": 23, "100 K": 17, "200 K": -9, "298 K": -46, "600 K": -204, "1000 K": -473}, "vibrational_entropy_J_per_K_mol_atoms": {"50 K": 6.6, "100 K": 16.9, "200 K": 31.6, "298 K": 41.0, "600 K": 58.0, "1000 K": 70.7}, "isochoric_heat_capacity_J_per_K_mol_atoms": {"50 K": 11.0, "100 K": 18.6, "200 K": 22.9, "298 K": 24.0, "600 K": 24.7, "1000 K": 24.9}, "isochoric_specific_heat_at_298_K_J_per_g_K": 0.226, "mean_on_site_force_constant_N_per_m": {"Ce": 100, "Rh": 106, "As": 143}, "rms_displacement_along_one_axis_at_298_K_Å": {"Ce": 0.091, "Rh": 0.118, "As": 0.103}, "rms_displacement_along_one_axis_at_0_K_Å": {"Ce": 0.037, "Rh": 0.044, "As": 0.043}, "rms_displacement_by_axis_at_298_K_Å": {"Ce": {"a": 0.086, "b": 0.095, "c": 0.093}, "Rh": {"a": 0.153, "b": 0.092, "c": 0.099}, "As": {"a": 0.129, "b": 0.086, "c": 0.087}}}, "structure": {"cell": {"a": 7.688, "b": 4.431, "c": 7.137}, "sites": [["Ce", "4c", -0.0091, 0.25, 0.2314], ["Rh", "4c", 0.2551, 0.25, 0.557], ["As", "4c", 0.2792, 0.25, 0.9053]], "relaxed_in": "r²SCAN", "starting_structure": "a measured one from the Crystallography Open Database"}, "ground_state": {"method": "r²SCAN", "program": "dft", "energy_above_hull_meV_per_atom": 0, "magnetic_order": "antiferromagnetic"}, "notes_on_the_results": {"notes": ["With so small a gap the electrons are smeared by 0.15 eV, as a metal's are, which can put some of them across it.", "The band gap in r²SCAN is too small for Born charges, so the LO–TO splitting is left out near Γ, and the top of each band of modes may be too low. So may the highest frequency, and any gap between the bands may be too wide or not be real.", "The zone's boundary is listed only where a wave doubles the cell. The softest mode there has 76% of its kinetic energy on Rh and 17% on As, and moves the atoms mostly along a. Rh moves furthest.", "The forces are those of its calculated antiferromagnetic order at 0 K."]}, "run_times": {"this_property": ["r²SCAN single point, 82 runs (spin-polarised): from 3.7 min (24 atoms, 160 k-points) to 1.9 h (48 atoms, 80 k-points) on 16 vCPUs, summing to 82 h.", "r²SCAN single point, with its SCF unconverged (48 atoms, 80 k-points, spin-polarised): 1.9 h on 16 vCPUs (AMD EPYC).", "phonopy, phonon spectrum and thermal properties from given force constants (12 atoms): 2 s on 4 vCPUs (AMD EPYC).", "phonopy, phonon density of states from given force constants (12 atoms): 1 s on 4 vCPUs (AMD EPYC).", "phonopy, phonon dispersion from given force constants (12 atoms): 2 s on 4 vCPUs (AMD EPYC).", "Together these used 1343 vCPU-hours."]}}